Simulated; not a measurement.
{"property": "binding of a point defect to a dislocation", "host": "Si", "host_structure": "diamond-cubic", "dislocation": "90° Shockley partial", "burgers_vector": "1/6⟨112⟩, 2.22 Å long", "line": "⟨110⟩", "glide_plane": "{111}", "form": "glide set, with the single-period reconstruction, which in r²SCAN lies 0.06 eV/Å above the lowest form found", "defect": "interstitial Ag", "series": ["Interstitials at the 90° Shockley partial (single period) in Si, by defect", "Interstitial Ag at the dislocations of Si, by dislocation", "Interstitial Ag at the 90° Shockley partial (single period) in diamond-cubic elements, by host"], "definition": "The defect's energy in the perfect crystal less that at its best place found at the core, each over the same cell without it, so that a positive value means attraction. The defect is defined by the atoms added and removed, and may take any shape. The main value has the Fermi level at the middle of each method's own gap, and on each side the charge that HSE06 makes stable there, among those found. The cores' own bands keep their filling.", "cell": "A periodic cell of 576 atoms, 15.4 Å long along the line, has two straight dislocations of opposite sign, joined by a ribbon of intrinsic stacking fault. Each lies 19 Å from the nearest other, and the cell was strained to cancel its mean stress, except along the line. One dislocation takes the defect.", "method": "Plane-wave PAW DFT in our DFT code, at 0 K, with no vibrations or spin–orbit coupling. Every run has a cutoff of 330 eV (the middle of its fade, and below the program's default for many elements) and Gaussian smearing of 0.01 eV. r²SCAN relaxed the structures, at its own lattice. The values in HSE06 and a dielectric-dependent r²SCAN hybrid (8.5% exact exchange, which is 1/ε∞ in r²SCAN) are single points on those. Each supercell's energy follows our DFT code's search for lower electronic states, magnetic ones included. The reference is a perfect supercell of 576 atoms with the same length along the line. Forces are under 0.02 eV/Å, at the k-point (¼, ¼, ¼). Charged cells have Kumagai and Oba's correction, with r²SCAN's static permittivity (a mean of 11.7), and the two cells are aligned by the potential at the atoms farthest from the cores. A charge counts only where our own test finds its carriers bound to the defect, and not spread through the cell or along a core. A carrier that only a hybrid's own relaxation would trap is missed.", "search": "At the core the learned potential PET-MAD made 96 relaxations, from unlike hollows and other places and from random leaps. At each charge of the main search another learned potential relaxed 76 starts. In 160 more in all, the interstitial had changed places with a near atom. DFT relaxed 19 structures: the lowest of those, and at other charges its own lowest. The perfect crystal was searched likewise, with 3 in DFT.", "known_errors": "This kind of calculation missed its small check against measurements. In Si, r²SCAN binds neutral O 44% and neutral B 90% more strongly than measured, and neutral Au 53% more weakly, though measurements average over sites. A weaker check of sites, mostly against images of nitride alloys, passed with 9 of 10: in eight cases in GaN, AlN and diamond (four from one experiment) r²SCAN puts the solute on the observed side of the core, as its size alone would, and in GaN it picks the dislocation that gathers more Al, but not the one that gathers more Mg. Binding energies in other hosts, and the charge levels, are unchecked. In 15 repeats, a cell with 1.8 times the atoms changed r²SCAN's binding by 0.025 eV (3%) on average, and by up to 0.08 eV (20%) for a charged dopant in GaAs. In 5, a longer line changed it by 0.016 eV (1%) on average. In 29 random cases, two searches from different seeds, one twice as wide and neither with exchanges of atoms, gave main values within 0.05 eV in 25. For a vacancy and an interstitial in SiC they differed by 0.6 and 0.7 eV (19 and 66%). In 6 cases the energy at some charge differed by over 0.1 eV, so the other charges and the levels are less sure. On 67 bindings in 14 semiconductors, r²SCAN in VASP differed by 0.024 eV (2%) on average, and at most by 0.18 eV (43%), for Cu in InP. That leaves out five in which VASP ended in another spin state, and those in which it gave no value. In 58 tests of r²SCAN, PBEsol and RPBE on small cells, these settings gave forces within 0.5% of those at 600 eV with the default cores.", "doubts": ["Some of these results are doubtful; see the notes after them."], "charge": {"at_the_core": 1, "in_the_perfect_crystal": 1}, "binding_energy_eV": {"r²SCAN": 0.99, "HSE06": 1.0, "dielectric-dependent r²SCAN hybrid": 0.99}, "agreement": "All find attraction. They span 0.01 eV, or 1% of their mean size.", "by_charge": {"+1": {"r²SCAN at the core": "8 Si at 2.54–3.06 Å, 0.0 μB", "r²SCAN in the perfect crystal": "10 Si at 2.50–2.79 Å, 0.0 μB", "binding_eV": {"r²SCAN": 0.99, "HSE06": 1.0}}, "0": {"r²SCAN at the core": "9 Si at 2.56–3.06 Å, 1.0 μB", "r²SCAN in the perfect crystal": "leaves electrons in a band"}, "−1": {"r²SCAN at the core": "10 Si at 2.58–3.17 Å, 0.0 μB, but not stable while the clean core is neutral, so the core itself may hold these carriers", "r²SCAN in the perfect crystal": "not calculated"}, "−3": {"r²SCAN at the core": "leaves electrons in a band", "r²SCAN in the perfect crystal": "not calculated"}}, "charge_levels": {"about": "Transitions between the charges that count, in eV above the perfect crystal's valence edge, so with no shallow, hydrogen-like ones. HSE06 has only the charges that r²SCAN makes stable in or near its gap, at the core or in the crystal. The core's are given only within the window in which the clean core stays neutral, as judged by the clean array's bands and by opening a bond to trap two carriers.", "r²SCAN": {"crystal's_gap": 0.77, "in_the_perfect_crystal": "none found", "window": [0.08, 0.59], "at_the_core": {"+1/0": 0.5}, "binding_eV_with_the_Fermi_level_at_the_window's_ends": [0.99, 1.08]}, "HSE06": {"crystal's_gap": 1.15, "in_the_perfect_crystal": "none found", "window": [0.1, 0.98], "at_the_core": {"+1/0": 0.82}, "binding_eV_with_the_Fermi_level_at_the_window's_ends": [1.0, 1.15]}}, "by_place": {"about": "r²SCAN's binding at each unlike place that it relaxed, with the charge +1 there and in the perfect crystal.", "columns": ["x from the core's middle (Å)", "y", "the clean site's volume (% over the crystal's)", "nearest atoms", "binding (eV)"], "rows": [[3.1, 0.9, 1.2, "8 Si at 2.54–3.06 Å", 0.99], [-2.9, 0.8, 1.7, "9 Si at 2.52–3.14 Å", 0.98], [0.0, 1.2, 2.9, "7 Si at 2.51–2.65 Å", 0.75], [-0.3, 1.7, 3.9, "10 Si at 2.53–3.14 Å", 0.74], [3.2, 1.6, 1.8, "11 Si at 2.51–3.13 Å", 0.3]]}, "structures_in_r²SCAN": {"about": "Of the main states. Atoms are given in Å from the guest, with z along the line, and at the core y normal to {111}. The crystal's nearest neighbours are 2.36 Å apart. An interstitial's clean site is the six nearest atoms of the clean cell. A Löwdin charge depends on its basis, and suits only a comparison of the two places.", "clean_core": {"period_ang": 3.85, "in_7.70_ang_of_line": {"rings_of_3_4_5_or_7_atoms": {"5": 2, "7": 6}, "atoms_without_their_four_usual_neighbours": {}}, "shortest_and_longest_bonds_ang": {"Si–Si": [2.31, 2.45]}, "least_and_greatest_bond_angle_deg": [97, 134]}, "at_the_core": {"ang_from_the_core's_middle": 3.2, "side": "away from the extra half-plane (stretched)", "clean_site's_Voronoi_volume_percent_over_the_crystal's": 1.2, "electron's_potential_energy_at_the_clean_site_over_the_far_atoms'_eV": -0.1, "nearest_atoms": "8 Si at 2.54–3.06 Å", "host_atoms_that_moved_over_0.3_bonds": 2, "Lowdin_charge_e": 0.8, "moment_added_to_the_cell_muB": 0.0, "charge_correction_eV": 0.06, "atoms": ["Ag 0.00 0.00 0.00", "Si 2.41 -0.53 0.61", "Si -2.20 -0.52 -1.20", "Si 1.46 -1.49 -1.59", "Si -1.55 1.82 -1.35", "Si -2.05 -1.50 1.04", "Si 2.14 1.87 0.58", "Si 0.87 2.54 -1.36", "Si -0.92 -0.54 2.87", "Si -0.74 -1.50 -2.73", "Si 1.38 -1.30 2.63", "Si -1.27 1.81 2.53", "Si -2.59 2.58 0.62", "Si 0.97 2.65 2.50", "Si -1.42 -3.74 0.63"]}, "in_the_perfect_crystal": {"nearest_atoms": "10 Si at 2.50–2.79 Å", "host_atoms_that_moved_over_0.3_bonds": 0, "Lowdin_charge_e": 0.88, "moment_added_to_the_cell_muB": 0.0, "charge_correction_eV": 0.06, "atoms": ["Ag 0.00 0.00 0.00", "Si 1.18 -0.84 -2.03", "Si 0.00 2.50 0.00", "Si -2.35 -0.83 0.00", "Si 1.18 -0.83 2.04", "Si 1.14 1.60 -1.96", "Si -1.13 -1.61 -1.96", "Si -2.27 1.60 0.00", "Si 1.14 1.60 1.97", "Si -1.13 -1.61 1.97", "Si 2.27 -1.61 0.00"]}}, "notes_on_the_results": {"doubts": ["With the guest taken out again, the dislocation relaxed up to 0.42 eV below the clean cell in r²SCAN. In every method such a fall is taken off the binding of each state whose core has changed in that way, which for the main one is 0.42 eV in r²SCAN, 0.43 eV in HSE06 and 0.43 eV in the dielectric-dependent r²SCAN hybrid. A state that is only about halfway there is unsure by the whole fall, and a level includes any difference between its two charges' falls."]}, "run_times": ["r²SCAN relaxation of the host alone in the dipole's cell, with a search for lower electronic states, in our DFT code (576 atoms): 340 s on 32 vCPUs (AMD EPYC).", "a search of a defect's sites and shapes, with the learned potential PET-MAD, 2 runs (576 atoms): 388 to 652 s each on 16 vCPUs (AMD EPYC).", "r²SCAN relaxation of the defect in the dipole's cell, with a search for lower electronic states, in our DFT code, 19 runs (577 atoms): 35 to 131 s each on one H100.", "relaxations with a learned potential, and not DFT, 13 runs (577 atoms): 6 to 16 s each on one shared H100.", "r²SCAN relaxation of the host after the guest has left, in the dipole's cell, with a search for lower electronic states, in our DFT code, 5 runs (576 atoms): 25 to 26 s each on one H100.", "HSE06 single point of the defect in the dipole's cell, with a search for lower electronic states, in our DFT code, 3 runs (577 atoms): 50 to 60 s each on one H100.", "HSE06 single point of the host alone in the dipole's cell, with a search for lower electronic states, in our DFT code (576 atoms): 47 s on one H200.", "HSE06 single point of the host after the guest has left, in the dipole's cell, with a search for lower electronic states, in our DFT code, 2 runs (576 atoms): 45 s each on one H100.", "r²SCAN relaxation of carriers that the clean core traps, in the dipole's cell, with a search for lower electronic states, in our DFT code, 2 runs (576 atoms): 328 to 1,663 s each on 32 vCPUs (AMD EPYC).", "dielectric-dependent r²SCAN hybrid single point of the defect in the dipole's cell, with a search for lower electronic states, in our DFT code (577 atoms): 66 s on one H100.", "dielectric-dependent r²SCAN hybrid single point of the host alone in the dipole's cell, with a search for lower electronic states, in our DFT code (576 atoms): 59 s on one H200.", "dielectric-dependent r²SCAN hybrid single point of the host after the guest has left, in the dipole's cell, with a search for lower electronic states, in our DFT code (576 atoms): 60 s on one H100.", "r²SCAN relaxation of the host alone in the perfect supercell, with a search for lower electronic states, in our DFT code (576 atoms): 321 s on 32 vCPUs (AMD EPYC).", "r²SCAN relaxation of the defect in the perfect supercell, with a search for lower electronic states, in our DFT code, 3 runs (577 atoms): 418 to 653 s each on 32 vCPUs (AMD EPYC).", "HSE06 single point of the defect in the perfect supercell, with a search for lower electronic states, in our DFT code (577 atoms): 51 s on one H200.", "HSE06 single point of the host alone in the perfect supercell, with a search for lower electronic states, in our DFT code (576 atoms): 47 s on one H100.", "dielectric-dependent r²SCAN hybrid single point of the defect in the perfect supercell, with a search for lower electronic states, in our DFT code (577 atoms): 65 s on one H200.", "dielectric-dependent r²SCAN hybrid single point of the host alone in the perfect supercell, with a search for lower electronic states, in our DFT code (576 atoms): 56 s on one H200."]}